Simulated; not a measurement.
{"formula": "CsLaFeZr6Cl18", "space_group": "P-31c", "property": "electric field gradients and quadrupole couplings", "method": {"name": "r²SCAN+rVV10", "program": "dft", "known_error": "In our tests on 74 crystals, 83 quadrupole couplings of various elements lay typically 10% from the measured ones, and within 25% four times in five, though small ones can be far off."}, "notes": ["The gradients are for atoms at rest. Vzz is the tensor's principal value of largest size. A coupling is the size of eQVzz/h, for the isotope's tabulated quadrupole moment Q (Stone, IAEA, INDC(NDS)-0833, 2021). A site's number counts its element's sites in the structure's order.", "The remaining notes are on the crystal's structure and ground state.", "The gap of a halide in r²SCAN+rVV10 is typically 25 to 35% too narrow, by our tests."], "values": {"sites": {"Cs": {"Vzz_1e21_V_per_m2": 3.44, "asymmetry": 0.0, "isotope": "133Cs", "quadrupole_coupling_size_MHz": 0.285, "highest_NQR_line_MHz": 0.061}, "La": {"Vzz_1e21_V_per_m2": -1.67, "asymmetry": 0.0, "isotope": "139La", "quadrupole_coupling_size_MHz": 8.33, "highest_NQR_line_MHz": 1.79}, "Fe": {"Vzz_1e21_V_per_m2": -0.082, "asymmetry": 0.0}, "Zr": {"Vzz_1e21_V_per_m2": -8.39, "asymmetry": 0.04, "isotope": "91Zr", "quadrupole_coupling_size_MHz": 35.7, "highest_NQR_line_MHz": 10.7}, "Cl1": {"Vzz_1e21_V_per_m2": -5.18, "asymmetry": 0.13, "Vzz_axis": "at 86° to its shortest bond (to Zr)", "isotope": "35Cl", "quadrupole_coupling_size_MHz": 10.2, "highest_NQR_line_MHz": 5.13}, "Cl2": {"Vzz_1e21_V_per_m2": 5.62, "asymmetry": 0.54, "Vzz_axis": "at 19° to its shortest bond (to Zr)", "isotope": "35Cl", "quadrupole_coupling_size_MHz": 11.1, "highest_NQR_line_MHz": 5.82}, "Cl3": {"Vzz_1e21_V_per_m2": -4.81, "asymmetry": 0.3, "Vzz_axis": "at 88° to its shortest bond (to Zr)", "isotope": "35Cl", "quadrupole_coupling_size_MHz": 9.49, "highest_NQR_line_MHz": 4.82}}}, "structure": {"cell": {"a": 9.595, "c": 18.286}, "sites": [["Cs", "2c", "1/3", "2/3", 0.25], ["La", "2d", "2/3", "1/3", 0.25], ["Fe", "2b", 0, 0, 0], ["Zr", "12i", 0.0412, 0.2228, 0.5758], ["Cl", "12i", 0.0428, 0.2359, 0.3382], ["Cl", "12i", 0.0715, 0.4604, 0.6621], ["Cl", "12i", 0.1501, 0.4282, 0.0005]], "relaxed_in": "r²SCAN+rVV10", "starting_structure": "a measured one from the Crystallography Open Database"}, "ground_state": {"method": "r²SCAN+rVV10", "program": "dft", "energy_above_hull_meV_per_atom": 0, "magnetic_order": "none"}, "notes_on_the_results": {"notes": ["By Löwdin's projections, Cl1's p orbital along the axis of Vzz holds 1.86 electrons, and the two across it 1.77 each on average; Cl2's p orbital along the axis of Vzz holds 1.75 electrons, and the two across it 1.87 each on average; Cl3's p orbital along the axis of Vzz holds 1.86 electrons, and the two across it 1.77 each on average. These counts move charge from anions to cations, so they compare only between sites with like neighbours, and to about 0.03 electron. In our tests an imbalance of under 0.2 electron followed the gradient poorly."]}, "run_times": {"this_property": ["r²SCAN+rVV10 single point with electric field gradients (54 atoms, 32 k-points): 77 s on 16 vCPUs (Intel Xeon).", "r²SCAN+rVV10 single point (54 atoms, 32 k-points): 65 s on 16 vCPUs (Intel Xeon).", "Together these used 38 vCPU-minutes."]}}